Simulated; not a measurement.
{"formula": "La2SiO5", "space_group": "P2_1/c", "property": "point defect", "of": {"defect": "Mg on La's site", "site": ["La", "4e", 0.0106, 0.125, 0.233]}, "method": {"name": "r²SCAN supercell at one k-point, searched from several starting structures in PBEsol, corrected for its size, and set against HSE06's band edges", "program": "VASP 6.6.1, with our DFT code for the band edges and the permittivity, our DFT code for the search for higher spins, and pydefect 0.10.1 for the correction", "known_error": "Twenty-four acceptors' levels were 0.26 eV from measured ones on average, and mostly too deep; formation energies were 0.5 eV off for Schottky and Frenkel pairs, nearly all in halides, and a like calculation of neutral oxygen vacancies was 0.8 eV off."}, "notes": ["The remaining notes are on the crystal's structure and ground state.", "The gap in r²SCAN is typically 20 to 30% too narrow, by our tests."], "caution": "Some of these results are doubtful; see the notes after them.", "structure": {"cell": {"a": 9.307, "b": 7.591, "c": 7.023, "beta": 108.86}, "sites": [["La", "4e", 0.0106, 0.125, 0.233], ["La", "4e", 0.3895, 0.1566, 0.0947], ["Si", "4e", 0.299, 0.5755, 0.0421], ["O", "4e", 0.112, 0.1269, 0.9531], ["O", "4e", 0.1207, 0.6313, 0.9944], ["O", "4e", 0.2916, 0.0725, 0.3674], ["O", "4e", 0.3656, 0.0372, 0.7515], ["O", "4e", 0.4087, 0.7412, 0.0529]], "relaxed_in": "r²SCAN", "starting_structure": "a calculated one from the Materials Project"}, "values": {"host_band_gap_eV": 6.24, "stable_charges": [2, 1, -1], "further_charges_may_be_stable": true, "transition_levels": [{"charges": "+2/+1", "above_valence_band_eV": 0.99, "below_conduction_band_eV": 5.24}, {"charges": "+1/-1", "above_valence_band_eV": 1.4, "below_conduction_band_eV": 4.84}], "formation_energy_with_fermi_level_at_valence_band_top_eV": {"+2": 0.09, "+1": 1.08, "0": 2.77, "-1": 3.87}, "formation_energy_with_fermi_level_in_mid_gap_eV": 0.75, "growth_for_these_energies": {"favours_the_defect": "most", "chemical_potentials_from_elements_at_0_K_eV": {"Mg": -4.85, "La": -7.92}, "in_equilibrium_with": ["O₂ gas at 1000 K and 1 bar", "solid MgO from the Materials Project", "solid La₄MgSi₃O₁₃ (structure by analogy)"]}, "unpaired_electrons": {"+2": 1, "+1": 0, "-1": 0}}, "ground_state": {"method": "r²SCAN", "program": "our DFT code", "energy_above_hull_meV_per_atom": 0, "magnetic_order": "none"}, "notes_on_the_results": {"notes": ["Charges from +3 to −1 were calculated, in a supercell of 64 atoms whose images lie 9.7 Å apart. There, at one mean-value k-point, away from Γ, VASP relaxed 16 defect structures with PBEsol, and then, with r²SCAN, the best at each charge that the defect held. A relaxation stops, often at its first step in the second functional, once it is predicted to gain under 4 meV more in the first or 8 meV in the second, and that gain is counted. One that runs out of steps may have up to 50 meV left. The size correction (after Kumagai and Oba) uses a static permittivity of 13.3 to 15.9 by axis. Of two sites it is on the one that is lowest at a charge of −1, by 0.32 eV in PBEsol. Its other charges were started only there, and on another site its levels may differ.", "Aligned by the mean electrostatic potential, HSE06's valence-band top lies 0.71 eV below r²SCAN's, and its conduction-band bottom 0.40 eV above r²SCAN's, whose gap is 5.13 eV with the supercell's settings. Unless it is said below, a deep level stays put while those edges move, so its depth changes by that edge's shift.", "The level (+1/−1) takes more than one electron at once (negative U), and there the charge 0 lies 0.30 eV higher.", "At a charge of −1, it has 5 O at 2.07 to 2.38 Å, where La had 7 O at 2.39 to 2.64 Å, and lies 0.5 Å off the site. At a charge of +1, it has 6 O at 1.99 to 2.53 Å, where La had 7 O at 2.39 to 2.64 Å, and lies 0.5 Å off the site, and one O atom has moved 1.4 Å towards the defect's site. At a charge of +2, with one unpaired electron and 90% of the atoms' spin on two O, it has 6 O at 1.97 to 2.72 Å, where La had 7 O at 2.39 to 2.64 Å, and lies 0.6 Å off the site, and one O atom has moved 1.5 Å towards the defect's site. At a charge of +3, with two unpaired electrons and 87% of the atoms' spin on four O, it has 7 O at 2.00 to 2.59 Å, where La had 7 O at 2.39 to 2.64 Å, and lies 0.5 Å off the site, and 2 O atoms have moved 0.9 Å towards the defect's site.", "Where a closed shell's last filled and first empty orbitals lay close in energy and were at least partly localised, our DFT code relaxed it in r²SCAN both without spin and as a triplet. For the charge of +3, where they lay 0.32 eV apart, the triplet was then relaxed in VASP too, and there it lies 0.42 eV lower than the closed shell, and so takes its place. No state with opposed spins and no net moment was sought.", "The following capture's numbers are only for information, and aren't settled, since its level may in truth be shallow. At a charge of 0 the defect can capture an electron from the conduction-band bottom, which frees 5.14 eV. The atoms then move, by 4.0 amu^½ Å in mass-weighted distance, and give 1.60 eV to phonons, so the emission peaks at 3.54 eV. Of that relaxation, 0.42 eV is the correction for the cell's size, mostly for the ions' polarisation beyond it. The motion and its forces are only those within the cell. By the forces that set off that motion, the phonons' mean energy is 44 meV, and so the Huang–Rhys factor is 37. That makes the band 0.62 eV wide at half its height in the cold, and 0.75 eV at 300 K. The two states' parabolas cross 2.0 eV up, which is the classical barrier to capture without light. Any error in HSE06's gap passes into these energies. This capture is at the level (0/−1), 1.10 eV above the valence-band top and 5.14 eV below the conduction-band bottom. That isn't among the levels above, since the state at a charge of 0 misses being stable by 0.30 eV where it comes nearest. In that state, with one unpaired electron and 93% of the atoms' spin on two O, it has 5 O at 2.08 to 2.17 Å, where La had 7 O at 2.39 to 2.64 Å, and lies 0.5 Å off the site.", "Much of the conduction-band bottom lies on La, whose 4f levels r²SCAN misplaces, so the defect's levels are less sure than usual.", "At a charge of +3 the last hole lies on the host, is repelled by the defect, and is bound by less than the valence-band top moves from r²SCAN to HSE06, so that charge isn't counted. Whether a charge more positive than +2 is stable isn't known, since that turns on an energy that this method can't give.", "These numbers aren't settled, and are only for information. With the Fermi level at the valence-band top, the formation energy came out at −0.12 eV at a charge of +3. Counted from the valence-band top, the runs put the level (+3/+2) at 0.20 eV.", "O₂ is taken as no richer than at 1000 K and 1 bar, and all else is at 0 K. With the Fermi level less than 2.37 eV below the conduction-band bottom its energy is below zero, so it would form until it had pushed the Fermi level back.", "Each charge's spin was chosen in PBEsol, unless a triplet was run as above, and at a k-point that splits degenerate levels, so a higher one may be the true one. Places off the site weren't searched at a charge of −1, and so small an ion may lie lower at one. This Mg has no valence electron left to give once the defect's charge is −1, so at +1 the further holes are on the host's atoms, some of which may have formed a new bond. Only the nearest neighbours are listed, so longer bonds may be left out. HSE06 often makes so wide a gap too narrow, by a few tenths of an eV or, in the widest, by over 2 eV, so levels may lie further from one edge or both than is given, and one just inside the true gap may be missed. The edges' error also passes into the formation energies of charged states, and of those with a shallow or localised carrier.", "The remaining notes are on the crystal's structure and ground state.", "Learned potentials relaxed some other structures of this formula and put them higher, and DFT didn't calculate them, so one may still be lower."]}, "run_times": {"this_property": ["Our DFT code, r²SCAN single point (32 atoms, 24 k-points): 11 s on 4 vCPUs (AMD EPYC).", "Our DFT code, HSE06 single point with band energies (32 atoms, 12 k-points, bands at 4 k-points): 3.3 min on 16 vCPUs (AMD EPYC).", "Our DFT code, r²SCAN single point with band energies (32 atoms, 54 k-points, bands at 4 k-points): 13 s on 16 vCPUs (Intel Xeon).", "Our DFT code, r²SCAN DFPT Γ-point phonons, permittivity and Born charges with their ground state (32 atoms, 24 k-points, further k-points of its own for the field's response): 65 s on 16 vCPUs (AMD EPYC).", "pydefect, finite-size charge corrections, 21 runs: 2 to 4 s each on 4 vCPUs, summing to 53 s.", "Our DFT code, r²SCAN relaxation of a supercell's atoms, to compare its spins, 2 runs (64 atoms, 1 k-point): 88 s (3 steps) and 8.6 min (spin-polarised, 10 steps) on 4 vCPUs (Intel Xeon).", "Its runs, timed or not, include those on the perfect crystal, and any on an element, but not those behind its hull of competing phases."]}}